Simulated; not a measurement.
{"formula": "Hf4SnS8", "space_group": "R-3m", "property": "band gap", "method": {"name": "HSE06, without phonons or spin–orbit coupling, but for the values that name the coupling", "program": "dft", "known_error": "In our tests HSE06 closed several narrow gaps, of up to 0.3 eV, and an optical one of 0.75 eV. A zero can also be false where the real crystal has a lower symmetry."}, "notes": ["The calculation keeps the crystal's symmetry, so it could miss a gap that needs orbitals or charges to order, or atoms to pair."], "structure": {"cell": {"a": 7.2, "c": 20.687}, "sites": [["Hf", "3a", 0, 0, 0], ["Hf", "9e", 0.5, 0, 0], ["Sn", "3b", 0, 0, 0.5], ["S", "6c", 0, 0, 0.263], ["S", "18h", 0.1666, 0.8334, 0.0729]], "relaxed_in": "r²SCAN", "starting_structure": "a calculated one from the Alexandria database"}, "values": {"band_gap_eV": 0.0, "band_gap_with_spin_orbit_eV": 0.0}, "ground_state": {"method": "r²SCAN", "program": "dft", "energy_above_hull_meV_per_atom": 108, "band_gap_eV": 0.0, "band_gap_with_spin_orbit_eV": 0.0, "magnetic_order": "none"}, "notes_on_the_results": {"notes": ["When HSE06 is made self-consistent with spin–orbit coupling, there is still no gap."]}, "run_times": {"this_property": ["HSE06 single point with band energies (13 atoms, 4×4×4 k-mesh, bands at 3 k-points): 79 s on 16 vCPUs (Intel Xeon).", "r²SCAN+SOC single point with band energies (13 atoms, 108 k-points, with a search for the band edges over many further k-points): 26 s on 16 vCPUs (Intel Xeon).", "HSE06+SOC single point with band energies (13 atoms, 4×4×4 k-mesh, bands at 2 k-points): 9.4 min on 32 vCPUs (Intel Xeon).", "Together these used 5.5 vCPU-hours."]}}